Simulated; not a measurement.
{"formula": "Ba2Ru3O9", "space_group": "I23", "property": "surface energy and work function", "of": {"face": "(1 1 1)", "terminations": ["3 O, with Ru3O6 at 0.60 Å beneath it as cut", "BaO3, with 3 O at 0.31 Å beneath it as cut"]}, "method": {"name": "r²SCAN on a slab", "program": "dft", "known_error": "In our r²SCAN tests on four faces of Fe and Ni, work functions were 0.25 to 1.0 eV too low, and Fe's mean surface energy matched measurement; other magnets' are untested."}, "notes": ["The slab was started in the crystal's magnetic order, and no other was tried at the face.", "The surface stress is rough: in our test on one face of a metal, it went from 0.8 to 1.9 N/m with the mesh and the thickness.", "The moments are sizes, for each element's outermost atoms, however deep those lie. Each is within a sphere whose radius is about 0.4 of its atom's shortest bond, so a change in that bond at the face changes the value by that alone.", "The cut breaks 11.8 Ba–O (2.64 to 2.94 Å) and 7.8 Ru–O (1.95 to 1.99 Å) bonds per nm², for the two new faces together.", "The slab's two sides differ, so its energy and stress are their means, and any pair of numbers is in the order of the terminations.", "The slab is bare and stoichiometric. A learned potential (PET-OMat) chose its cut and starting positions, from which r²SCAN relaxed it, with its middle held. A reconstruction may have been missed, and no other thickness was tried.", "The remaining notes are on the crystal's structure and ground state.", "Without a U, r²SCAN can turn an insulating oxide or halide with moments into a metal.", "r²SCAN can give a metal moments that are too large, or that the real one lacks, and can choose the wrong order."], "caution": "Some of these results are doubtful; see the notes after them.", "values": {"mean_surface_energy_J_per_m2": 1.0, "work_function_eV": [4.82, 4.57], "mean_tensile_surface_stress_averaged_over_directions_N_per_m": 0.1, "outer_atoms_move_out_from_slab_middle_A": [{"O": -0.08}, {"O": 0.02, "Ba": -0.13}], "moment_within_spheres_of_topmost_atoms_μB": [{"Ru": 0.45}, {"Ru": 0.4}], "their_moment_within_spheres_in_the_crystal_μB": [{"Ru": 1.29}, {"Ru": 1.29}]}, "structure": {"cell": {"a": 9.404}, "sites": [["Ba", "8c", 0.1881, 0.1881, 0.1881], ["Ru", "12e", 0.3495, 0.5, 0], ["O", "12d", 0.3515, 0, 0], ["O", "24f", 0.0156, 0.3507, 0.7066]], "relaxed_in": "r²SCAN", "starting_structure": "a guess, made by putting other elements into another crystal's structure, and relaxing or resizing it with learned potentials", "slab": {"atoms": 112, "thickness_A": 10.9, "surface_cell": {"a": 13.3, "b": 13.3, "gamma": 60.0}}}, "ground_state": {"method": "r²SCAN", "program": "dft", "energy_above_hull_meV_per_atom": 0, "magnetic_order": "antiferromagnetic"}, "notes_on_the_results": {"notes": ["Relaxing moves O atoms by up to 2.3 Å, so the values are of a face that has rearranged, and may no longer end as it was cut.", "The remaining notes are on the crystal's structure and ground state.", "The ground state leaves out spin–orbit coupling, which is strong on Ru, and can change or remove the moments, and with them the order and any gap."]}, "run_times": {"this_property": ["The learned potential PET-OMat, first guess at the structure, which DFT may not use (56 atoms): 9 s on 4 vCPUs (AMD EPYC).", "The learned potential PET-OMat, screening and relaxations of candidate slabs, 6 runs: from 7 s (at most 96 atoms) to 3.6 min (at most 160 atoms, 3 faces) on 16 vCPUs, summing to 7.9 min.", "r²SCAN relaxation in a fixed cell, 4 runs (112 atoms, spin-polarised, cell with vacuum): from 7.1 min (9 k-points, 11 steps) to 22 min (12 k-points, 12 steps) on 16 vCPUs (AMD EPYC), summing to 58 min.", "r²SCAN single point, 7 runs (spin-polarised): from 4.7 min (112 atoms, 25 k-points, cell with vacuum) to 24 min (112 atoms, 30 k-points, cell with vacuum) on 16 vCPUs (AMD EPYC), summing to 78 min.", "Together these used 39 vCPU-hours.", "These runs were for 4 cuts of its faces together."]}}